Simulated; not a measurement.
{"formula": "HfTaRu2", "space_group": "Fm-3m", "property": "plasma frequency and Fermi velocity", "method": {"name": "r²SCAN", "program": "The DFT code and BoltzTraP2 26.3.1", "known_error": "In our tests on 28 metals, its plasma frequencies missed the measured ones by 13% in the median and were mostly too high, most of all in the magnets Fe and FeSn, at 1.7 and 2.6 times the measured."}, "notes": ["BoltzTraP2 interpolated the bands from 256 irreducible k-points. The sums over the Fermi surface are at 300 K, without spin–orbit coupling. The plasma frequency is Drude's, unscreened. All electrons are taken to have one mean free path λ, which isn't calculated. Correlations that make electrons heavier are left out.", "These are the figures of the magnetic order that is given, and can change much with that order."], "caution": "The crystal's structure or ground state is in some doubt; see the notes after the results.", "structure": {"cell": {"a": 6.38}, "sites": [["Hf", "4a", 0, 0, 0], ["Ta", "4b", 0.5, 0.5, 0.5], ["Ru", "8c", 0.25, 0.25, 0.25]], "relaxed_in": "r²SCAN", "starting_structure": "a calculated one from the Alexandria database"}, "values": {"plasma_frequency_eV": 5.11, "rms_fermi_velocity_1e5_m_per_s": 4.45, "resistivity_times_mean_free_path_1e-16_ohm_m2": 9.67, "spin_polarisation_of_current_percent": 14}, "ground_state": {"method": "r²SCAN", "program": "dft", "energy_above_hull_meV_per_atom": 56, "magnetic_order": "ferromagnetic", "kind_of_order_is_decided_in_this_method": false}, "notes_on_the_results": {"notes": ["The mean plasma frequency is 3.86 eV for the majority spin and 3.35 eV for the minority spin, which add in squares. In these sums the two spins have 0.59 and 0.23 states per eV and atom, with root-mean-square velocities of 3.97 and 5.48 × 10⁵ m/s. With one relaxation time, the current's spin polarisation is 14%, in favour of the majority spin.", "The remaining notes are on the crystal's structure and ground state.", "The magnetic order is undecided, since the lowest states are too close to rank with confidence. DFT often gives a metal weak moments that the real one lacks, so this one's may not be real."]}, "run_times": {"this_property": ["r²SCAN single point with band energies, 3 runs (4 atoms, 15×15×15 k-mesh, spin-polarised): from 21 s (bands at 47 k-points) to 24 s (bands at 256 k-points) on 4 vCPUs (AMD EPYC), summing to 67 s.", "r²SCAN single point with band energies, 2 runs (4 atoms, 15×15×15 k-mesh, bands at 320 k-points, spin-polarised): 12 to 17 s each on 16 vCPUs (AMD EPYC).", "BoltzTraP2, band interpolation and Boltzmann transport, 3 runs (4 atoms): from 15 s (7 bands, 120 irreducible k-points) to 19 s (9 bands, 256 irreducible k-points) on 4 vCPUs (AMD EPYC), summing to 52 s.", "Together these used 16 vCPU-minutes."]}}